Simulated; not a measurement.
{"formula": "Mg3Ti2Al18", "space_group": "Fd-3m", "property": "surface energy and work function", "of": {"face": "(1 1 1)", "terminations": ["Mg, with 3 Al at 0.58 Å beneath it as cut", "3 Al, with 3 Al at 0.25 Å and 6 Al at 1.00 Å beneath it as cut"]}, "method": {"name": "r²SCAN on a slab", "program": "dft", "known_error": "In our r²SCAN tests, work functions were 0.2 eV too low on average and up to 0.7 (37 faces of 16 crystals), and five elements' mean surface energies within 21% of measurement; compounds' are untested."}, "notes": ["The surface stress is rough: in our test on one face of a metal, it went from 0.8 to 1.9 N/m with the mesh and the thickness.", "The cut breaks 22.6 Mg–Al (3.13 to 3.24 Å), 19.3 Al–Al (2.73 to 2.87 Å), 3.2 Ti–Al (2.60 Å) and 1.1 Mg–Mg (3.17 Å) bonds per nm², for the two new faces together.", "The slab's two sides differ, so its energy and stress are their means, and any pair of numbers is in the order of the terminations.", "The slab is bare and stoichiometric. A learned potential (PET-OMat) chose its cut and starting positions, from which r²SCAN relaxed it, with its middle held. A reconstruction may have been missed, and no other thickness was tried."], "structure": {"origin_choice": 2, "cell": {"a": 14.657}, "sites": [["Mg", "8a", 0.125, 0.125, 0.125], ["Mg", "16c", 0, 0, 0], ["Ti", "16d", 0.5, 0.5, 0.5], ["Al", "48f", 0.4865, 0.125, 0.125], ["Al", "96g", 0.0589, 0.0589, 0.3253]], "relaxed_in": "r²SCAN", "starting_structure": "a calculated one from the Materials Project", "slab": {"atoms": 92, "thickness_A": 16.9, "surface_cell": {"a": 10.36, "b": 10.36, "gamma": 120.0}}}, "values": {"mean_surface_energy_J_per_m2": 1.16, "work_function_eV": [4.13, 4.5], "mean_tensile_surface_stress_averaged_over_directions_N_per_m": 1.8, "outer_atoms_move_out_from_slab_middle_A": [{"Mg": -0.41}, {"Al": -0.07}]}, "ground_state": {"method": "r²SCAN", "program": "dft", "energy_above_hull_meV_per_atom": 0, "magnetic_order": "none"}, "notes_on_the_results": {"notes": ["Another cut of this face gives 1.2 J/m², as the mean of its two sides."]}, "run_times": {"this_property": ["The learned potential PET-OMat, first guess at the structure, which DFT may not use (46 atoms): 9 s on 4 vCPUs (AMD EPYC).", "The learned potential PET-OMat, screening and relaxations of candidate slabs, 4 runs: from 56 s (at most 112 atoms, 1 face) to 3.0 min (at most 200 atoms, 4 faces) on 16 vCPUs (Intel Xeon), summing to 7.2 min.", "r²SCAN relaxation in a fixed cell, 5 runs (92 atoms, cell with vacuum): from 58 s (16 k-points, 5 steps) to 2.1 min (16 k-points, 7 steps) on 16 vCPUs (AMD EPYC), summing to 8.4 min.", "r²SCAN single point, 8 runs: from 60 s (92 atoms, 36 k-points, cell with vacuum) to 3.0 min (92 atoms, 24 k-points, cell with vacuum) on 16 vCPUs (AMD EPYC), summing to 13 min.", "Together these used 7.7 vCPU-hours.", "These runs were for 5 cuts of its faces together."]}}